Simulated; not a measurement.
{"formula": "InAs", "space_group": "F-43m", "property": "the volume at which its energy is least, and the bulk modulus", "method": {"name": "AFQMC on the volume, starting from the crystal as relaxed in r²SCAN+rVV10", "program": "Our DFT code; VASP 6.6.1", "by_quantity": ["bulk modulus: AFQMC, under hydrostatic pressure; in a supercell of 8 atoms, carried to the infinite crystal by the RPA", "volume: AFQMC; in a supercell of 8 atoms, carried to the infinite crystal by the RPA"], "in_general": "Auxiliary-field quantum Monte Carlo (AFQMC), without a constraint, in a supercell of up to 168 electrons, carried to the infinite crystal by Hartree–Fock and the random-phase approximation (RPA). It takes three volumes, without vibrations. For twelve simple crystals its volumes lay 0.9% above the measurements in Goldzak et al. (2022) on average, and r²SCAN's 1.2%. Its bulk moduli missed by 2% (at most 8%), and r²SCAN's by 3%. Our DFT code does the random walk, with harder atomic datasets than a ground state's, at their own cutoff. VASP gives Hartree–Fock and the RPA. Our own scripts choose the supercells, extrapolate in the basis and the k-mesh, and add the parts.", "caveats": ["Our DFT code calculated the energy by auxiliary-field quantum Monte Carlo (AFQMC) at 25.46, 28.13 and 31.09 Å³ per atom, in a supercell of 8 atoms at one k-point, with a basis made from PBEsol's orbitals. VASP carried it to the infinite crystal by the random-phase approximation (RPA) on Hartree–Fock orbitals.", "The errors are judged from the walk's noise, and from our tests on other crystals against measurements and in larger supercells.", "Correlation in the outer cores of Al and As is left out here, and in tests with the RPA that omission enlarged three compounds' volumes by 0.7 to 2.5%."]}, "notes": ["Our DFT code calculated the energy by auxiliary-field quantum Monte Carlo (AFQMC) at 25.46, 28.13 and 31.09 Å³ per atom, in a supercell of 8 atoms at one k-point, with a basis made from PBEsol's orbitals. VASP carried it to the infinite crystal by the random-phase approximation (RPA) on Hartree–Fock orbitals.", "The errors are judged from the walk's noise, and from our tests on other crystals against measurements and in larger supercells. The curve's shape is r²SCAN+rVV10's: the volume takes only its slope from AFQMC, and the bulk modulus its curvature too."], "values": {"volume_by_AFQMC_in_Å³_per_atom": 27.94, "correction_by_AFQMC_to_the_volume_in_%": -0.7, "bulk_modulus_by_AFQMC_in_GPa": 66}, "structure": {"cell": {"a": 6.083}, "sites": [["In", "4a", 0, 0, 0], ["As", "4c", 0.25, 0.25, 0.25]], "relaxed_in": "r²SCAN+rVV10", "starting_structure": "a measured one from the Crystallography Open Database"}, "notes_on_the_results": {"notes": ["Volume by AFQMC: 27.94 ± 0.30 Å³ per atom, with the atoms at rest, which is 0.7% smaller than r²SCAN+rVV10's 28.13. That makes a = 6.069 ± 0.022 Å. The difference is no more than the error, so it doesn't settle which volume is the larger.", "Bulk modulus by AFQMC: 66 ± 5 GPa, at that volume. On the same path r²SCAN+rVV10 gives 60 GPa, at its own volume.", "From the smallest volume to the largest, AFQMC's energy changes by 5 meV per atom, and r²SCAN+rVV10's by −9. Of AFQMC's, Hartree–Fock gives −105, the RPA's correlation 140 and the walk −30.", "Found in the same way, and set against r²SCAN+rVV10's, the volume with Hartree–Fock alone is about 5% larger, and with the RPA on Hartree–Fock orbitals it is about 2% smaller."], "on_the_method": {"uncertainty_of_the_calculation": {"bulk modulus": "5.0 GPa", "volume": "0.3 Å³ per atom"}}}, "run_times": {"this_calculation": ["Our DFT code, PBEsol ground state (2 atoms, 4×4×4 k-mesh): 2 s on 4 vCPUs (Intel Xeon).", "Our DFT code, r²SCAN+rVV10 relaxation in a fixed cell, 3 runs (2 atoms, 9×9×9 k-mesh, 1 step): 5 to 12 s each on 4 vCPUs (Intel Xeon), summing to 26 s.", "Our DFT code, free-projection AFQMC energy with its PBEsol orbitals, 3 runs (8 atoms, 1 k-point, 72 correlated electrons, 234 orbitals): from 11 min (statistical error of 0.9 meV per atom) to 27 min (statistical error of 1.0 meV per atom) on 32 vCPUs (Intel Xeon), summing to 48 min."]}}